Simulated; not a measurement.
{"formula": "VMn2Pd5", "space_group": "Pbam", "property": "electric field gradients and quadrupole couplings", "method": {"name": "r²SCAN", "program": "our DFT code", "known_error": "In our tests on 74 crystals, none a known magnet or with a U, 83 quadrupole couplings lay typically 10% from the measured ones, but small ones can be far off, and in four salts with nearly degenerate d orbitals Fe's Mössbauer splittings were mostly 1.6 to 3 times too large."}, "notes": ["The gradients are for atoms at rest. Vzz is the tensor's principal value of largest size. A coupling is the size of eQVzz/h, for the isotope's tabulated quadrupole moment Q (Stone, IAEA, INDC(NDS)-0833, 2021). A site's number counts its element's sites in the structure's order.", "The gradients are those of the magnetic state, whose order, uneven filling of the orbitals or slight distortion can give a site a gradient or an asymmetry that the structure's symmetry forbids. Where it makes a site's atoms differ, the largest is given. An NQR line leaves out the hyperfine field of that order, which would split it.", "The remaining notes are on the crystal's structure and ground state.", "r²SCAN can give a metal moments that are too large, or that the real one lacks, and can choose the wrong order."], "caution": "Some of these results are doubtful; see the notes after them.", "structure": {"cell": {"a": 5.481, "b": 10.958, "c": 3.929}, "sites": [["V", "2a", 0, 0, 0], ["Mn", "4h", 0.2258, 0.3696, 0.5], ["Pd", "2c", 0, 0.5, 0], ["Pd", "4g", 0.0266, 0.7551, 0], ["Pd", "4h", 0.2271, 0.1173, 0.5]], "relaxed_in": "r²SCAN", "starting_structure": "a calculated one from the Alexandria database"}, "values": {"sites": {"V": {"Vzz_1e21_V_per_m2": 0.68, "asymmetry": 0.16, "Vzz_axis": "at 50° to its shortest bond (to Pd)", "isotope": "51V", "quadrupole_coupling_size_MHz": 0.856, "highest_NQR_line_MHz": 0.183}, "Mn": {"Vzz_1e21_V_per_m2": -0.73, "asymmetry": 0.41, "isotope": "55Mn", "quadrupole_coupling_size_MHz": 5.84, "highest_NQR_line_MHz": 1.7}, "Pd1": {"Vzz_1e21_V_per_m2": 5.59, "asymmetry": 0.16, "isotope": "105Pd", "quadrupole_coupling_size_MHz": 89.1, "highest_NQR_line_MHz": 26.6}, "Pd2": {"Vzz_1e21_V_per_m2": -3.64, "asymmetry": 0.74, "isotope": "105Pd", "quadrupole_coupling_size_MHz": 58.2, "highest_NQR_line_MHz": 16.1}, "Pd3": {"Vzz_1e21_V_per_m2": 3.57, "asymmetry": 0.41, "isotope": "105Pd", "quadrupole_coupling_size_MHz": 57.0, "highest_NQR_line_MHz": 16.6}}}, "ground_state": {"method": "r²SCAN", "program": "our DFT code", "energy_above_hull_meV_per_atom": 30, "magnetic_order": "ferrimagnetic"}, "notes_on_the_results": {"notes": ["At V, a coarser mesh of k-points changes the gradient by 10%.", "By Löwdin's projections, V's d orbitals hold 3.75 electrons, and dxy + dx²−y² − (dxz + dyz)/2 − dz² is +0.07, with z along the axis of Vzz. These counts move charge from anions to cations, so they compare only between sites with like neighbours, and to about 0.03 electron. A positive imbalance makes Vzz more positive, but uneven p orbitals, which aren't counted, often outweigh it.", "The gradient at Pd1, Pd2 and Pd3 is what is left of large parts that cancel. In our repeats of gradients over 0.3 × 10²¹ V/m² that passed our other checks, our DFT code's and VASP's sizes differed by over a quarter at 3 of 36 sites of Pd and 12 of 55 of Pt.", "At Mn, Pd1, Pd2 and Pd3, a coarser mesh of k-points may change the gradient by up to a quarter, or by 0.04 × 10²¹ V/m² where it is small."]}, "run_times": {"this_property": ["Our DFT code, r²SCAN single point with electric field gradients, 2 runs (16 atoms, spin-polarised): 55 s (378 k-points) and 1.8 min (800 k-points) on 16 vCPUs (AMD EPYC).", "Our DFT code, r²SCAN single point (16 atoms, 378 k-points, spin-polarised): 77 s on 16 vCPUs (AMD EPYC).", "Together these used 64 vCPU-minutes."]}}